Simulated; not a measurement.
{"formula": "CuIn2", "space_group": "Fm-3m", "property": "plasma frequency and Fermi velocity", "method": {"name": "r²SCAN", "program": "The DFT code and BoltzTraP2 26.3.1", "known_error": "In our tests on 28 metals, its plasma frequencies missed the measured ones by 13% in the median and were mostly too high, most of all in the magnets Fe and FeSn, at 1.7 and 2.6 times the measured."}, "notes": ["BoltzTraP2 interpolated the bands from 120 irreducible k-points. The sums over the Fermi surface are at 300 K, without spin–orbit coupling. The plasma frequency is Drude's, unscreened. All electrons are taken to have one mean free path λ, which isn't calculated. Correlations that make electrons heavier are left out."], "caution": "The crystal's structure or ground state is in some doubt; see the notes after the results.", "structure": {"cell": {"a": 6.295}, "sites": [["Cu", "4a", 0, 0, 0], ["In", "8c", 0.25, 0.25, 0.25]], "relaxed_in": "r²SCAN", "starting_structure": "a calculated one from the Alexandria database"}, "values": {"plasma_frequency_eV": 8.61, "rms_fermi_velocity_1e5_m_per_s": 13.6, "resistivity_times_mean_free_path_1e-16_ohm_m2": 9.17}, "ground_state": {"method": "r²SCAN", "program": "dft", "energy_above_hull_meV_per_atom": 0, "magnetic_order": "none"}, "notes_on_the_results": {"notes": ["On their own k-mesh, these sums have 0.32 states per eV and atom at the Fermi level.", "The remaining notes are on the crystal's structure and ground state.", "Learned potentials relaxed some other structures of this formula and put them higher, and DFT didn't calculate them, so one may still be lower."]}, "run_times": {"this_property": ["r²SCAN single point with band energies, 3 runs (3 atoms, 9×9×9 k-mesh): from 6 s (bands at 56 k-points) to 10 s (bands at 320 k-points) on 4 vCPUs (AMD EPYC), summing to 23 s.", "BoltzTraP2, band interpolation and Boltzmann transport, 2 runs (3 atoms, 4 bands): 8 s (56 irreducible k-points) and 10 s (120 irreducible k-points) on 4 vCPUs (AMD EPYC).", "Together these used 2.7 vCPU-minutes."]}}